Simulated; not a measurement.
{"material": "amorphous SiO₂/largely crystalline HfO₂ with an oxide layer of 75% Y and 25% Ti", "family": "dipole layers between amorphous silica and largely crystalline hafnia", "design": {"dopant": "Ti", "codopant": "Y", "share": 75}, "added_cations_1e14_per_cm2": {"Ti": 1.81, "Y": 5.44}, "method": "Learned potentials made this structure. NEP89 quenched the two films, and PET-MAD relaxed them, and then, with every mass set to 25 u, melted the middle of the stack at 5000 K, held it at 3200 K for 4.5 ps, cooled it to 1400 K in 9 ps and then to 100 K, and relaxed it. r²SCAN at 500 eV (PAW, Γ point, dipole correction) then relaxed it for up to 12 steps, towards 0.12 eV/Å. Atoms tagged 0 stayed where the potentials put them, and those tagged 2 moved as one body. The undoped stacks' and crystalline oxides' values were calculated beforehand in the DFT code, with the same PAW files. A threshold shift is the vacuum step of a blank, which is the same stack with a layer of HfO₂, less this stack's.", "check_against_measurements": "This method missed its check: for six elements, differences between mean shifts were 0.32 V off, where 0.25 was allowed and predicting no change gives 0.44. That supports a large change's direction, and not its size. The other quantities are unchecked. Measured with Ti alone, in other stacks: about +0.25 V for 1 nm of its oxide (Maeng et al., Applied Physics Letters 96, 082905, 2010). Measured with Y alone, in other stacks: −0.14 V for 0.1 nm of its oxide, and −0.22 V for 0.7 nm (Zheng et al., IEEE Transactions on Electron Devices, 2022).", "limits": "There is no silicon channel, gate metal or fixed charge, and the layer was put at the interface by hand. The potentials have no explicit long-range electrostatics. PET-MAD's energies favour large dipoles more than r²SCAN's do, so it probably exaggerates differences between layers. The slab's free faces can set its gap. The melt's height is fixed by an assumed volume for each oxide, which the added thickness mostly repeats.", "note": "This is one small glass. Its step scatters from glass to glass by 0.6 to 1.2 V, depending on the layer, so only the mean of many is a prediction. A state's shares are as the DFT code divides it among the atoms, and another division would give other shares.", "zero_of_the_shifts": "The blank only adds HfO₂ to HfO₂, which should shift nothing, yet its vacuum step lies 0.26 ± 0.05 V from that of the stack with no layer, for an unknown cause. So the zero of these shifts is unsure by about that much, and those from the blank were mostly more negative than the measured ones. This layer's mean shift is negative from the blank and positive from the stack with no layer, so the calculation doesn't show which way it moves a threshold.", "threshold_shift_of_all_cells_V": {"mean": -0.217, "standard_error": 0.07, "cells": 128, "mean_from_the_stack_with_no_layer": 0.047}, "r2SCAN": {"vacuum_step_hafnia_less_silica_eV": -1.303, "slab_gap_eV": 3.304, "highest_filled_state_shares": {"O": 0.96, "Si": 0.0, "Hf": 0.04, "Y": 0.0, "Ti": 0.0}, "lowest_empty_state_shares": {"O": 0.2, "Si": 0.0, "Hf": 0.04, "Y": 0.01, "Ti": 0.74}, "threshold_shift_V": 0.2, "largest_force_left_eV_per_angstrom": 0.561, "dopants": {"Ti": {"effective_coordination_number": 4.86, "oxygen_bond_angstrom": 1.934, "share_of_its_oxygens_on_Si": 0.18, "share_of_its_oxygens_on_Hf": 0.73}, "Y": {"effective_coordination_number": 5.06, "oxygen_bond_angstrom": 2.249, "share_of_its_oxygens_on_Si": 0.5, "share_of_its_oxygens_on_Hf": 0.54}}, "Si_O_Si_bridges": 42, "oxygens_on_one_Si": 12, "O_O_bonds": 0}, "structure_from_the_learned_potentials": {"cell_angstrom": [10.5, 10.5, 29.0], "elements": "O Si O Si O O Si Si O Si O Si O O O O Si O O O O Si Si O O O Si O O O O O Si O O O O Si O O O O Si O O Si Si Si O O O Si O O Si O O O O O O Si Si O O O O O Si Si Si Si O O O O O Hf O Hf O Hf O O O O Hf O O O Hf O O O Hf Hf O O O O O Hf O O O Hf O O O O O Hf Hf Hf Hf Hf Hf O O Hf O O O O Hf Hf O Hf O O Hf O Hf O O O O Hf Hf Hf O O O O Y Ti O Ti O O Y Y O Y O O O Y O O O O Y O O", "tags": "110001111000001110101000011001101010100010010100000011001001111111111100121211121111221212211211111221221222122112122122212212122222111122121211111111111111111111111", "positions_angstrom": [[1.472, 10.056, 12.944], [6.561, 1.156, 10.604], [5.775, 4.204, 5.607], [0.482, 7.724, 6.25], [7.397, 4.171, 7.616], [2.709, 3.896, 10.16], [4.423, 8.382, 12.011], [2.214, 6.796, 13.32], [6.921, 3.893, 13.143], [7.151, 4.893, 6.17], [1.87, 5.605, 8.485], [2.647, 4.184, 8.496], [4.549, 8.046, 6.508], [10.038, 4.964, 7.481], [6.818, 2.444, 9.651], [6.635, 5.461, 10.929], [6.188, 6.713, 9.997], [0.224, 9.252, 5.706], [7.491, 7.703, 9.838], [6.677, 8.81, 7.621], [7.874, 1.273, 11.611], [1.114, 0.074, 6.158], [10.056, 5.0, 5.85], [2.691, 8.866, 8.411], [0.391, 0.531, 7.526], [0.612, 4.48, 11.891], [2.233, 4.202, 11.704], [0.072, 7.45, 7.825], [1.223, 1.496, 5.377], [10.105, 5.912, 9.951], [9.528, 9.242, 12.361], [8.544, 4.627, 5.346], [2.35, 9.615, 9.808], [0.797, 4.043, 5.37], [2.382, 2.909, 12.659], [3.434, 2.932, 5.661], [6.77, 10.252, 9.805], [5.918, 7.465, 7.139], [4.088, 4.281, 7.76], [10.306, 6.548, 5.368], [1.584, 6.538, 14.814], [8.363, 1.619, 7.711], [0.286, 5.98, 8.506], [9.15, 3.491, 10.599], [2.669, 10.062, 6.211], [7.177, 5.351, 12.518], [9.507, 0.617, 8.334], [7.537, 9.067, 8.966], [5.611, 6.534, 8.431], [2.092, 7.518, 6.198], [8.942, 9.605, 8.438], [4.738, 3.371, 6.564], [10.147, 1.762, 12.429], [9.847, 1.137, 9.824], [7.131, 2.637, 8.101], [1.788, 3.089, 7.623], [8.822, 5.51, 12.297], [5.706, 2.26, 7.334], [6.842, 6.506, 6.202], [6.73, 6.484, 13.569], [3.444, 9.294, 11.064], [9.297, 1.948, 11.086], [5.391, 10.042, 14.276], [5.042, 7.389, 10.924], [5.225, 1.346, 11.395], [3.529, 7.767, 13.238], [5.485, 9.355, 12.757], [0.953, 9.075, 10.451], [0.551, 8.97, 12.035], [9.725, 4.902, 11.133], [1.808, 2.898, 5.986], [3.081, 8.616, 6.846], [3.933, 0.374, 14.215], [2.073, 8.982, 23.65], [5.881, 2.644, 19.287], [5.573, 8.98, 23.646], [7.377, 5.472, 18.058], [9.046, 4.182, 18.305], [2.005, 7.933, 19.673], [3.824, 2.583, 23.212], [2.15, 9.376, 16.166], [2.088, 9.374, 18.186], [9.033, 7.955, 19.309], [5.633, 8.879, 15.361], [3.826, 4.052, 21.822], [7.325, 4.051, 21.83], [2.036, 0.117, 14.789], [2.082, 6.539, 23.595], [8.078, 0.381, 17.751], [0.323, 4.055, 21.834], [7.322, 2.578, 23.217], [3.808, 5.501, 17.964], [3.904, 0.09, 18.096], [9.072, 6.538, 23.602], [3.972, 1.605, 19.384], [0.291, 6.836, 19.475], [1.972, 0.087, 19.929], [0.454, 7.984, 17.623], [2.002, 5.43, 19.94], [2.077, 3.731, 23.642], [7.327, 1.326, 21.631], [7.298, 6.867, 19.523], [3.831, 6.58, 21.636], [0.316, 1.329, 21.636], [6.536, 0.71, 14.383], [5.576, 5.17, 22.118], [0.321, 9.301, 21.837], [7.326, 6.579, 21.64], [5.524, 7.98, 19.874], [3.822, 9.3, 21.83], [9.071, 3.73, 23.65], [0.345, 1.419, 19.556], [9.094, 9.011, 17.426], [3.824, 7.832, 23.223], [3.749, 6.746, 19.54], [0.323, 7.834, 23.23], [9.073, 5.171, 22.126], [3.903, 8.165, 18.026], [5.574, 1.287, 23.582], [7.323, 7.831, 23.226], [3.822, 1.326, 21.631], [0.246, 0.118, 17.922], [7.325, 9.298, 21.832], [5.575, 6.536, 23.596], [9.539, 1.461, 16.569], [0.322, 2.583, 23.22], [3.918, 2.92, 17.794], [5.574, 10.414, 22.113], [0.325, 6.581, 21.645], [9.071, 8.982, 23.654], [2.072, 10.418, 22.119], [5.571, 3.728, 23.643], [5.45, 4.312, 18.04], [6.947, 8.318, 17.798], [8.922, 7.361, 16.057], [9.141, 0.213, 20.098], [2.071, 1.291, 23.587], [9.072, 10.418, 22.12], [7.505, 1.345, 19.488], [2.076, 5.171, 22.12], [2.117, 2.552, 19.65], [9.069, 1.288, 23.593], [0.182, 5.494, 17.829], [5.73, 0.101, 19.851], [2.072, 4.065, 18.154], [0.049, 6.409, 16.005], [2.811, 5.493, 12.493], [5.364, 9.193, 18.482], [9.104, 5.478, 19.988], [2.434, 0.7, 9.832], [0.233, 3.236, 13.938], [6.631, 6.91, 15.642], [10.039, 4.859, 15.386], [3.228, 1.057, 11.771], [8.009, 2.921, 17.098], [1.014, 7.466, 12.473], [0.98, 1.713, 15.344], [8.639, 0.224, 13.594], [5.875, 4.664, 16.089], [8.979, 2.749, 19.704], [8.918, 2.182, 14.759], [5.536, 5.438, 19.911], [6.826, 2.95, 15.005], [0.135, 2.789, 17.818], [9.411, 10.109, 15.641]]}, "structure_after_r2SCAN": {"cell_angstrom": [10.5, 10.5, 29.0], "elements": "O Si O Si O O Si Si O Si O Si O O O O Si O O O O Si Si O O O Si O O O O O Si O O O O Si O O O O Si O O Si Si Si O O O Si O O Si O O O O O O Si Si O O O O O Si Si Si Si O O O O O Hf O Hf O Hf O O O O Hf O O O Hf O O O Hf Hf O O O O O Hf O O O Hf O O O O O Hf Hf Hf Hf Hf Hf O O Hf O O O O Hf Hf O Hf O O Hf O Hf O O O O Hf Hf Hf O O O O Y Ti O Ti O O Y Y O Y O O O Y O O O O Y O O", "tags": "110001111000001110101000011001101010100010010100000011001001111111111100121211121111221212211211111221221222122112122122212212122222111122121211111111111111111111111", "positions_angstrom": [[1.535, 9.974, 12.755], [6.609, 1.16, 10.604], [5.775, 4.204, 5.607], [0.482, 7.724, 6.25], [7.397, 4.171, 7.616], [2.768, 3.777, 10.084], [4.5, 8.3, 12.01], [2.318, 6.648, 13.156], [6.922, 3.777, 12.911], [7.151, 4.893, 6.17], [1.87, 5.605, 8.485], [2.647, 4.184, 8.496], [4.549, 8.046, 6.508], [10.038, 4.964, 7.481], [6.818, 2.456, 9.652], [6.782, 5.405, 10.799], [6.24, 6.683, 9.966], [0.224, 9.252, 5.706], [7.512, 7.706, 9.827], [6.677, 8.81, 7.621], [7.964, 1.275, 11.558], [1.114, 0.074, 6.158], [10.056, 5.0, 5.85], [2.691, 8.866, 8.411], [0.391, 0.531, 7.526], [0.719, 4.445, 11.786], [2.334, 4.151, 11.597], [0.072, 7.45, 7.825], [1.223, 1.496, 5.377], [10.102, 5.937, 9.948], [9.572, 9.144, 12.188], [8.544, 4.627, 5.346], [2.428, 9.561, 9.831], [0.797, 4.043, 5.37], [2.504, 2.934, 12.623], [3.434, 2.932, 5.661], [6.782, 10.256, 9.803], [5.918, 7.465, 7.139], [4.088, 4.281, 7.76], [10.306, 6.548, 5.368], [1.729, 5.987, 14.55], [8.363, 1.619, 7.711], [0.286, 5.98, 8.506], [9.241, 3.468, 10.495], [2.669, 10.062, 6.211], [7.25, 5.254, 12.391], [9.507, 0.617, 8.334], [7.537, 9.067, 8.966], [5.611, 6.534, 8.431], [2.092, 7.518, 6.198], [8.942, 9.605, 8.438], [4.738, 3.371, 6.564], [10.264, 1.764, 12.347], [9.921, 1.099, 9.801], [7.131, 2.637, 8.101], [1.788, 3.089, 7.623], [8.919, 5.353, 12.309], [5.706, 2.26, 7.334], [6.842, 6.506, 6.202], [6.826, 6.41, 13.416], [3.58, 9.247, 11.037], [9.388, 1.945, 11.032], [5.433, 9.972, 14.275], [5.109, 7.279, 10.95], [5.306, 1.3, 11.454], [3.565, 7.682, 13.204], [5.588, 9.176, 12.822], [1.061, 8.881, 10.391], [0.605, 8.853, 11.942], [9.804, 4.859, 11.082], [1.808, 2.898, 5.986], [3.081, 8.616, 6.846], [3.964, 0.255, 14.103], [2.529, 8.789, 23.179], [6.197, 2.484, 19.134], [6.029, 8.787, 23.175], [7.818, 5.436, 17.595], [9.444, 4.05, 17.905], [2.439, 7.751, 19.252], [4.28, 2.39, 22.741], [2.414, 9.074, 15.78], [2.514, 9.175, 17.772], [9.494, 7.807, 18.948], [5.758, 8.938, 15.497], [4.282, 3.859, 21.35], [7.781, 3.858, 21.359], [1.956, -0.065, 14.631], [2.538, 6.346, 23.124], [8.503, 0.187, 17.258], [0.778, 3.862, 21.363], [7.778, 2.385, 22.746], [4.32, 5.274, 17.574], [4.255, -0.096, 17.567], [9.528, 6.345, 23.131], [4.388, 1.381, 18.936], [0.757, 6.626, 19.073], [2.448, -0.068, 19.485], [0.809, 7.731, 17.211], [2.467, 5.236, 19.484], [2.532, 3.538, 23.171], [7.783, 1.133, 21.16], [7.703, 6.782, 19.097], [4.287, 6.388, 21.165], [0.771, 1.136, 21.165], [6.637, 0.587, 14.267], [6.032, 4.977, 21.647], [0.776, 9.108, 21.365], [7.782, 6.386, 21.168], [5.924, 7.816, 19.295], [4.278, 9.107, 21.358], [9.527, 3.537, 23.179], [0.772, 1.275, 19.122], [9.499, 8.837, 17.136], [4.28, 7.639, 22.752], [4.201, 6.573, 19.082], [0.779, 7.641, 22.759], [9.529, 4.978, 21.655], [4.258, 7.952, 17.535], [6.03, 1.094, 23.111], [7.779, 7.638, 22.755], [4.278, 1.133, 21.159], [0.697, -0.048, 17.504], [7.781, 9.105, 21.361], [6.03, 6.343, 23.125], [9.901, 1.314, 16.238], [0.777, 2.39, 22.749], [4.463, 2.691, 17.331], [6.03, 10.221, 21.642], [0.781, 6.388, 21.173], [9.527, 8.789, 23.183], [2.527, 10.225, 21.648], [6.026, 3.536, 23.172], [5.975, 4.072, 17.75], [7.454, 8.168, 17.383], [9.272, 7.314, 15.677], [9.547, 0.053, 19.597], [2.527, 1.098, 23.116], [9.527, 10.225, 21.649], [7.912, 1.274, 19.011], [2.532, 4.978, 21.649], [2.562, 2.382, 19.135], [9.525, 1.095, 23.122], [0.682, 5.29, 17.48], [6.163, -0.082, 19.23], [2.572, 3.881, 17.66], [0.28, 6.228, 15.784], [2.958, 5.513, 12.166], [5.713, 9.054, 17.796], [9.549, 5.301, 19.532], [2.444, 0.644, 9.9], [0.36, 3.278, 13.834], [6.982, 6.688, 15.505], [9.955, 4.65, 15.445], [3.296, 1.026, 11.803], [8.03, 2.723, 17.132], [1.03, 7.386, 12.525], [1.227, 1.739, 15.091], [8.747, 0.123, 13.416], [6.264, 4.557, 15.772], [9.448, 2.6, 19.344], [9.032, 2.092, 14.615], [6.036, 5.273, 19.495], [6.919, 2.795, 14.746], [0.474, 2.646, 17.427], [10.076, 10.046, 15.178]]}, "run_times": ["melt and quench of 2 cells with the learned potential PET-MAD, 64 runs (165 atoms): 2,120 to 9,281 s each on 4 vCPUs (AMD EPYC, Intel Xeon).", "r²SCAN relaxation, 128 runs (165 atoms): 113 to 1,138 s each on 16 vCPUs (AMD EPYC, Intel Xeon).", "HSE06 single point, 4 runs (165 atoms): 720 to 931 s each on 16 vCPUs (Intel Xeon)."]}